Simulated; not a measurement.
{"material": "amorphous Ga₂₆S₇₄", "family": "selector and phase-change alloys", "design": {"base": "S", "second": "Ga", "second_percent": 26, "third": null, "third_percent": 0, "fourth": null, "fourth_percent": 0}, "nominal_atomic_percent": {"Ga": 26.0, "S": 74.0}, "method": "One cell of this glass. A learned potential (a NEP) made a melt of about 100 atoms at 1400 K. The DFT code then cooled it on r²SCAN+rVV10's own forces, from 1200 to 300 K at 14 K/ps under 0.3 GPa, at Γ, with large-core PAW datasets, a cutoff of 300 eV, a smearing of 0.15 eV, steps of 7 fs and a loose convergence of the electrons. It then relaxed the atoms and the volume at 0 K, with its usual datasets. One cell's values scatter about the glass's. The load was chosen to bring six trial glasses near their measured densities when a learned potential cooled them. So fast a quench leaves more disorder than a real glass has, and the composition may really crystallise or unmix. The DFT code calculated the cells in r²SCAN+rVV10 at Γ, without spin. A cell counts as relaxed if no force is over 0.15 eV/Å. A learned potential proposes how the ions follow a strain or a field, and directions in which it slides are pinned. That can leave one cell's modulus a fifth too high. The moduli are Voigt's averages, an upper bound. Neighbours are counted within 0.4 Å of the sum of their covalent radii but not across four-membered rings, and their means are over the atoms. The mean bond length averages each kind of bond's median. The formation energy is from the elements' crystals, in the same build and at the same cutoff but on their own k-meshes, with no correction. The electrons' responses are plain r²SCAN's. ε∞ and the Born charges are by perturbation theory, on a shifted 2×2×2 mesh. The spectrum is the DFT code's, of independent electrons on a 2×2×2 mesh, with the empty bands raised by HSE06's shift. Tauc's line is fitted where α is 100,000 to 400,000 per cm. The index is at 1550 nm, from that spectrum alone. The index leaves out the defects' absorption, below the Tauc gap or under 0.25 eV in r²SCAN. From that cut up to the foot of the range of Tauc's fit, or to 0.2 eV above the cut if that is higher, ε₂ is capped by a curve of Tauc's form, (1 − cut/E)², which is scaled to meet the spectrum there, so that ε₂ falls to zero with no step. That shape is a choice. The cut, and the share of ε₂ that the cap keeps, are the whole glass's. A nearly gapless cell's index can be a fifth from the others'. In plain r²SCAN this cell's gap is 1.73 eV at Γ, but 1.65 eV on the spectrum's mesh, so a gap at Γ overstates its band gap.", "check_against_measurements": "None of these values has been checked against measurements.", "atoms_in_the_cell": {"Ga": 26, "S": 74}, "density_g_per_cm3": 2.761, "youngs_modulus_gpa": null, "mean_coordination": 2.76, "mean_bond_length_angstrom": 2.249, "formation_energy_ev_per_atom": -0.382, "static_dielectric_constant": 7.512, "refractive_index": 2.143, "tauc_gap_ev": 2.419, "bulk_modulus_gpa": null, "shear_modulus_gpa": null, "electronic_dielectric_constant": 4.895, "hse06_gap_between_levels_at_gamma_ev": 2.438, "failures": [], "structure_relaxed_by_dft": {"cubic_cell_side_angstrom": 13.603, "positions_angstrom": {"Ga": [[7.26, 2.31, 2.056], [12.805, 5.691, 7.362], [6.691, 6.119, 9.636], [2.688, 1.873, 13.084], [4.601, 4.556, 0.139], [7.829, 5.292, 3.492], [5.351, 9.32, 8.268], [3.163, 6.038, 8.205], [10.134, 11.527, 6.308], [4.178, 6.264, 2.887], [9.256, 5.525, 6.852], [12.22, 12.537, 12.434], [2.416, 8.605, 5.337], [13.231, 8.788, 0.226], [8.43, 5.037, 12.762], [5.529, 5.938, 6.065], [2.436, 0.713, 5.309], [11.154, 6.582, 0.806], [2.296, 4.013, 10.732], [12.733, 0.845, 6.128], [7.345, 9.483, 10.784], [10.845, 3.396, 8.8], [10.197, 9.379, 12.571], [10.879, 13.523, 9.244], [0.387, 11.538, 6.398], [12.74, 1.745, 11.785]], "S": [[11.034, 1.438, 7.52], [0.826, 3.228, 12.371], [9.496, 0.947, 10.745], [2.201, 2.726, 8.869], [8.811, 6.791, 8.891], [12.565, 4.719, 9.307], [2.438, 13.394, 12.284], [7.041, 11.072, 4.719], [0.185, 10.919, 13.094], [5.029, 3.0, 1.834], [12.436, 8.066, 7.553], [1.95, 10.733, 5.014], [11.222, 5.39, 5.814], [1.011, 11.823, 1.165], [8.706, 8.894, 8.823], [5.208, 9.43, 0.804], [4.138, 8.466, 3.661], [5.276, 4.96, 8.114], [12.929, 13.46, 10.395], [11.036, 8.874, 1.032], [3.058, 5.87, 1.021], [4.991, 1.846, 6.509], [7.419, 0.099, 1.953], [10.028, 11.875, 1.234], [12.164, 8.835, 5.575], [10.381, 5.95, 12.421], [13.248, 5.986, 1.461], [6.99, 4.514, 11.137], [8.356, 12.562, 5.26], [5.571, 8.08, 10.205], [4.581, 0.165, 5.32], [3.76, 1.399, 1.47], [8.094, 8.673, 12.647], [8.718, 3.822, 8.15], [6.511, 6.625, 2.146], [13.224, 2.526, 4.745], [13.081, 7.733, 11.851], [11.831, 9.171, 11.002], [5.353, 12.162, 11.261], [3.536, 9.554, 1.962], [3.369, 1.084, 9.301], [7.432, 9.452, 7.303], [10.279, 11.517, 8.57], [10.719, 3.267, 1.057], [1.122, 0.126, 7.039], [10.204, 9.339, 5.54], [5.252, 1.354, 8.464], [7.015, 11.624, 10.174], [4.171, 3.232, 11.954], [7.649, 6.557, 5.449], [9.986, 5.928, 2.81], [6.482, 5.954, 0.148], [3.905, 11.015, 8.513], [10.653, 2.636, 11.019], [2.851, 12.284, 0.362], [7.712, 3.179, 4.045], [2.326, 6.206, 10.232], [6.443, 10.949, 1.408], [3.835, 10.903, 10.553], [4.281, 4.868, 4.616], [0.523, 7.8, 2.012], [8.734, 2.993, 0.322], [1.415, 5.447, 6.585], [12.11, 12.369, 5.292], [4.076, 7.8, 6.875], [0.291, 10.747, 8.525], [12.461, 0.706, 0.133], [0.679, 8.802, 8.16], [7.631, 10.185, 2.957], [10.056, 11.765, 12.655], [9.515, 0.068, 1.857], [10.774, 3.982, 2.908], [1.34, 1.841, 3.766], [1.185, 6.737, 4.955]]}}, "notes_on_the_results": {"why_null": "Values of youngs_modulus_gpa, bulk_modulus_gpa and shear_modulus_gpa that aren't known to be sound are left out."}, "run_times": ["melt and quench on a learned NEP in LAMMPS, and an anneal on PET-MAD-S 1.6, of which only 4 hot melts are used here, 6 runs (100 atoms): 1,273 to 1,615 s each on 4 vCPUs (AMD EPYC).", "r²SCAN+rVV10 dynamics in the DFT code, for one of a quench's four stages, 16 runs (100 atoms): 248 to 459 s each on one H100.", "r²SCAN+rVV10 relaxation, 4 runs (100 atoms): 29 to 40 s each on 8 vCPUs (AMD EPYC).", "r²SCAN optical spectrum and HSE06 levels in the DFT code, 4 runs (100 atoms): 99 to 242 s each on 16 vCPUs (Intel Xeon).", "r²SCAN+rVV10 elastic constants in the DFT code, with the ions' moves proposed by the learned potential PET-MAD-S 1.6, 4 runs (100 atoms): 215 to 402 s each on 16 vCPUs (AMD EPYC, Intel Xeon).", "r²SCAN response to a field in the DFT code, 3 runs (100 atoms): 13 to 22 s each on one H100.", "r²SCAN+rVV10 force constants in the DFT code, along moves proposed by the learned potential PET-MAD-S 1.6, 3 runs (100 atoms): 173 to 277 s each on 16 vCPUs (AMD EPYC, Intel Xeon)."]}